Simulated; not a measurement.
{"property": "formation energy and charge levels of a defect in a 2D semiconductor or insulator", "host": "monolayer WSSe (Janus 2H)", "formula": "WSSe", "defect": "F on a site of Se", "symbol": "F_Se", "series": ["Atoms on a site of Se, in monolayer WSSe, with what is put in changing", "Monolayers with F on the site of an anion, with the host changing"], "method": "Plane-wave PAW DFT in our DFT code, on a free-standing monolayer that repeats only in its plane, with no symmetry and no vibrations. r²SCAN+rVV10 made 61 rough relaxations in a cell of 48 sites at one k-point, from different sites, remade bonds, random moves and net spins, and from the lowest neutral shapes among 120 relaxations in the learned potential PET-MAD and in another. r²SCAN+rVV10 relaxed the lowest few at each charge in the main cell of 108 sites at Γ, and HSE06, which has no dispersion here, relaxed the lowest few of those, and each charge's shape at the next. r²SCAN+rVV10 also tried HSE06's lowest. rev-vdW-DF2 relaxed only r²SCAN+rVV10's lowest, or failing that HSE06's. Each of these three functionals has its own lattice, which is held. Forces were brought under 0.025 eV/Å. The charges from −2 to +2 were tried. The screened hybrid is a single point on HSE06's structure. It is r²SCAN with a share of exact exchange that follows the sheet's calculated screening, from 7% at short range to 100% at long range. Spin–orbit coupling is only in the values that name it, which are single points with any moment along the normal. Each listed charge's lowest state in the main cell was tested by our DFT code's search for lower electronic states. A charged cell is corrected to a lone defect by our own form of the dielectric-slab correction (after Komsa and others, Phys. Rev. X 4, 031044), with r²SCAN+rVV10's static polarisabilities and the far atoms' potentials.", "lab_check_and_known_error": "This kind missed its lab check for levels, sites and ionisation energies, and passed it for the type of doping. The levels were measured by tunnelling in Mo and W dichalcogenides on substrates, while these sheets are free, and are themselves uncertain by 0.1 to 0.35 eV. With spin–orbit shifts added, HSE06's one-electron levels missed 21 measured depths by 0.30 eV on average (14% of the gap, against a mark of 10%), mostly by being shallower, and ordered 87% of clearly different pairs rightly. Its charge transition levels missed 12 by 0.29 eV (15%), the screened hybrid's by 0.27 (14%), and both ordered only 55% rightly. HSE06 had the measured type of doping in 24 of 26 cases, and the site, shape or spin in 10 of 14, some of them measured on thicker crystals, and two hosts' ionisation energies missed by 3% on average. Before doubtful measurements were set aside those were 25 of 29, 10 of 15 and, for three hosts, 6%. No formation energy was checked against a measurement. In r²SCAN+rVV10, and mostly in Mo and W dichalcogenides, a cell about twice as large moved formation energies and levels by 0.02 eV on average (under 1% of the mean energy or gap), though a shallow carrier's can move by 0.2. In that functional VASP repeated 49 formation energies to 0.02 eV on average (0.7% of their mean size), and 99 levels to under 0.01 eV (0.3% of the gap). In 59 cases from across this kind, a search with three times the starts found an HSE06 state that was over 0.1 eV lower (4% of a typical gap) at 10 of 195 charges, by up to 0.85 eV, though at none in a Mo or W dichalcogenide.", "definitions": "A defect counts as named while its guests stay near their sites and no other atom leaves its own by most of a bond. Other defects of the same atoms, such as swaps, weren't searched in full. Charge transition levels are thermodynamic, between the lowest shapes and spins found at each charge, and include the weakly screened energy of charging a sheet in vacuum. Of the band gaps, only the screened hybrid's and G₀W₀'s have that energy too, so a level just beyond another method's edge (a negative depth) can be inside a free sheet's gap. The screened hybrid's depths can be a few tenths of an eV too large, as its gap is mostly wider than G₀W₀'s and lacks spin–orbit coupling. A substrate or a dielectric would narrow the gap, and make donors and acceptors shallower. A carrier spreads over the cell if its mean weight on the outer half of the atoms is over 60% of that on all. A charge that is only such a carrier isn't counted, and a method that doesn't hold a charge has no value for its levels. A defect that is positive at mid-gap acts as a donor, and one that is negative as an acceptor, while a neutral one may still be a deep trap. There two charges are given where a level lies within 0.1 eV, and a neutral defect's spread carrier counts as given up. The screening length is 2π times the in-plane polarisability. One-electron levels are Kohn–Sham eigenvalues above that method's valence band, aligned by the far atoms with no charge correction. They're among the ten bands on either side of the last filled one, less those that spread over the cell. Without spin or spin–orbit coupling each holds two electrons. HSE06's solid reservoirs have r²SCAN+rVV10's cells, which are scaled to its own minimum unless they hold layers, chains or molecules. In a limit that is rich in one of the host's elements, the monolayer sets the other's, and no further compound is considered. A method in which the monolayer is unstable against its elements has no such limits. Heights count from the bent sheet, and nearest atoms are in Å from the defect's middle, with z along the normal. Moments are Hirshfeld's. A small v is a vacancy.", "notes": ["At the charge +2, r²SCAN+rVV10 didn't hold a further hole at the defect.", "In r²SCAN+rVV10 the level to the charge -2 lies well inside the conduction band, and isn't listed.", "In HSE06 the charge -1 is stable over less than 0.15 eV, which is within the method's error."], "host_values": {"vacuum": "Energies count from the mean of the two faces' vacuum levels. In HSE06 that of the S face, at positive z, lies 0.74 eV above the Se face's.", "lattice_constants_Å": {"HSE06": [3.222], "r²SCAN+rVV10": [3.234], "rev-vdW-DF2": [3.238]}, "bonds_in_HSE06_Å": {"W–S": [2.41], "W–Se": [2.52]}, "band_gap_eV": {"HSE06": 2.24, "screened hybrid": 2.76, "r²SCAN+rVV10": 1.85, "rev-vdW-DF2": 1.74, "r²SCAN+rVV10 with spin–orbit coupling": 1.58, "G₀W₀ from r²SCAN, on HSE06's structure": 2.54}, "valence_band_from_the_vacuum_eV": {"HSE06": -5.82, "screened hybrid": -6.12, "r²SCAN+rVV10": -5.67, "rev-vdW-DF2": -5.64, "r²SCAN+rVV10 with spin–orbit coupling": -5.43}, "static_screening_length_in_r²SCAN+rVV10_Å": 41.2, "formation_energy_eV_per_formula_unit": {"HSE06": -2.31, "r²SCAN+rVV10": -2.05, "rev-vdW-DF2": -1.95}}, "formation_energy_when_neutral_eV": {"from F₂ gas and solid Se (P3_121)": {"HSE06": -0.37, "r²SCAN+rVV10": -0.78, "rev-vdW-DF2": -0.63}}, "charge_with_the_Fermi_level_at_mid_gap": {"HSE06": "0", "screened hybrid": "+1 or 0", "r²SCAN+rVV10": "+1 or 0", "rev-vdW-DF2": "+1 or 0"}, "charges_stable_within_the_gap": {"HSE06": [1, 0, -1], "screened hybrid": [1, 0, -1]}, "charge_transition_levels": [{"transition": "(+1/0)", "from_the_vacuum_eV": {"HSE06": -4.83, "screened hybrid": -4.81, "r²SCAN+rVV10": -4.81, "rev-vdW-DF2": -4.85, "r²SCAN+rVV10 with spin–orbit coupling": -4.81}, "above_the_valence_band_eV": {"HSE06": 0.99, "screened hybrid": 1.31, "r²SCAN+rVV10": 0.86, "rev-vdW-DF2": 0.79, "r²SCAN+rVV10 with spin–orbit coupling": 0.62}, "below_the_conduction_band_eV": {"HSE06": 1.25, "screened hybrid": 1.46, "r²SCAN+rVV10": 0.99, "rev-vdW-DF2": 0.95, "r²SCAN+rVV10 with spin–orbit coupling": 0.96}}, {"transition": "(0/-1)", "from_the_vacuum_eV": {"HSE06": -3.72, "screened hybrid": -3.75, "r²SCAN+rVV10": -3.81, "rev-vdW-DF2": -4.08, "r²SCAN+rVV10 with spin–orbit coupling": -3.82}, "above_the_valence_band_eV": {"HSE06": 2.1, "screened hybrid": 2.37, "r²SCAN+rVV10": 1.86, "rev-vdW-DF2": 1.56, "r²SCAN+rVV10 with spin–orbit coupling": 1.61}, "below_the_conduction_band_eV": {"HSE06": 0.14, "screened hybrid": 0.4, "r²SCAN+rVV10": -0.01, "rev-vdW-DF2": 0.18, "r²SCAN+rVV10 with spin–orbit coupling": -0.03}}], "agreement_of_the_methods": "HSE06, r²SCAN+rVV10 and rev-vdW-DF2 agree on the sign of the formation energy from the elements, and span 0.41 eV, or 53% of the largest. HSE06, screened hybrid, r²SCAN+rVV10 and rev-vdW-DF2 agree on its charge at mid-gap, though a level lies close to there. From the vacuum, the 4 functionals' (+1/0) levels span 0.04 eV, or 2% of HSE06's gap. From the vacuum, the 4 functionals' (0/-1) levels span 0.36 eV, or 16% of HSE06's gap.", "states": [{"charge": 1, "method": "HSE06", "net_spin_μB": 0, "structure": "One F lies 0.52 Å inwards from a site of Se, with 3 W at 2.20 Å.", "Bader_charges_e": ["F -0.74"], "one_electron_levels_in_the_gap_eV": {"HSE06": ["1.99: empty, 59% on W, 17% on Se, 12% on F, 12% on S", "2.03 (×2): empty, 72% on W, 13% on S, 12% on Se"], "r²SCAN+rVV10 with spin–orbit coupling": ["1.22 (×2): empty", "1.29 (×2): empty"]}, "charge_correction_eV": 0.75, "nearest_atoms": ["F 0.00 0.00 -1.04", "W 0.00 -1.83 0.18", "W -1.59 0.92 0.18", "W 1.59 0.92 0.18", "S 0.00 0.00 1.73", "Se 1.58 -2.74 -1.56", "Se -1.57 -2.74 -1.56", "Se -1.58 2.73 -1.56", "Se 3.16 0.00 -1.56", "Se 1.58 2.73 -1.56", "Se -3.16 0.00 -1.56", "W -3.19 -1.84 0.13", "W 0.00 3.69 0.13", "W 3.19 -1.84 0.13"]}, {"charge": 0, "method": "HSE06", "net_spin_μB": 1, "structure": "One F lies 0.37 Å inwards and 0.33 Å sideways from a site of Se, with 2 W at 2.13 Å. From it, that site's other neighbours are 1 W at 2.72 Å.", "largest_moments_μB": ["W 0.72", "F 0.06"], "Bader_charges_e": ["F -0.76"], "one_electron_levels_in_the_gap_eV": {"HSE06": ["0.54: up, filled, 63% on W, 15% on S, 13% on Se, 9% on F", "2.15: down, empty, 63% on W, 16% on Se, 14% on S, 7% on F"], "r²SCAN+rVV10 with spin–orbit coupling": ["0.54: filled", "1.42: empty"]}, "nearest_atoms": ["F 0.00 0.00 -1.19", "W 1.56 0.61 0.12", "W -1.57 0.61 0.12", "W 0.00 -2.27 0.30", "S 0.00 -0.34 1.68", "Se 1.59 2.44 -1.59", "Se -1.59 2.44 -1.59", "Se 1.55 -3.06 -1.51", "Se 3.15 -0.34 -1.58", "Se -3.15 -0.34 -1.58", "Se -1.55 -3.06 -1.51", "W 0.00 3.38 0.11"]}, {"charge": -1, "method": "HSE06", "net_spin_μB": 0, "structure": "One F lies 0.11 Å inwards and 0.49 Å sideways from a site of Se, with 2 W at 2.18 Å. From it, that site's other neighbours are 1 W at 2.95 Å.", "Bader_charges_e": ["F -0.77"], "one_electron_levels_in_the_gap_eV": {"HSE06": ["1.09: filled, 64% on W, 15% on S, 12% on Se, 9% on F"], "r²SCAN+rVV10 with spin–orbit coupling": ["0.80 (×2): filled"]}, "charge_correction_eV": 0.77, "nearest_atoms": ["F 0.00 0.00 -1.45", "W 1.49 0.38 0.09", "W -1.50 0.38 0.09", "W -0.01 -2.35 0.32", "Se 1.59 2.27 -1.59", "Se -1.60 2.27 -1.58", "Se 1.52 -3.20 -1.49", "Se -1.53 -3.20 -1.50", "Se -3.13 -0.53 -1.59", "Se 3.12 -0.52 -1.59", "S 0.00 -0.48 1.75", "W 0.00 3.22 0.10"], "next_states_found": [{"higher_by_eV": {"HSE06": 0.1}, "net_spin_μB": 0, "structure": "One F lies 0.06 Å outwards and 0.52 Å sideways from a site of Se, with 1 W at 2.08 Å. From it, that site's other neighbours are 2 W at 2.78 and 2.80 Å."}, {"higher_by_eV": {"HSE06": 0.17}, "net_spin_μB": 2, "structure": "One F lies 0.20 Å inwards and 0.36 Å sideways from a site of Se, with 1 W at 2.05 Å. From it, that site's other neighbours are 2 W at 2.67 Å."}]}], "run_times": ["r²SCAN+rVV10 single point in our DFT code (48 atoms): 16 s on 4 vCPUs (AMD EPYC).", "r²SCAN+rVV10 rough relaxations of the search, up to eight in turn, in our DFT code, 15 runs (48 atoms): 68 to 3,458 s each on 4 vCPUs (AMD EPYC, Intel Xeon).", "relaxations with a learned potential, and not DFT (48 atoms): 9 s on one shared H100.", "relaxations with the learned potential PET-MAD, and not DFT (48 atoms): 80 s on 16 vCPUs (AMD EPYC).", "r²SCAN+rVV10 single point in our DFT code, 5 runs (108 atoms): 42 to 84 s each on 16 vCPUs (AMD EPYC).", "r²SCAN+rVV10 relaxation in our DFT code, 8 runs (108 atoms): 68 to 249 s each on 16 vCPUs (AMD EPYC, Intel Xeon).", "HSE06 single point in our DFT code (108 atoms): 11 s on one H200.", "HSE06 relaxation in our DFT code, 9 runs (108 atoms): 13 to 52 s each on one H100.", "HSE06 search for a lower electronic state in our DFT code, 3 runs (108 atoms): 42 to 75 s each on one H100.", "r²SCAN+rVV10 search for a lower electronic state in our DFT code, 3 runs (108 atoms): 398 to 717 s each on 16 vCPUs (AMD EPYC, Intel Xeon).", "screened hybrid single point in our DFT code (108 atoms): 29 s on one H200.", "screened hybrid single point with a search for a lower electronic state in our DFT code, 3 runs (108 atoms): 44 to 129 s each on one H100.", "rev-vdW-DF2 single point in our DFT code (108 atoms): 94 s on 16 vCPUs (Intel Xeon).", "rev-vdW-DF2 relaxation with a search for a lower electronic state in our DFT code, 3 runs (108 atoms): 70 to 245 s each on 16 vCPUs (AMD EPYC, Intel Xeon).", "r²SCAN+rVV10 spin–orbit single point in our DFT code (108 atoms): 13 s on one H200.", "r²SCAN+rVV10 spin–orbit single point with a search for a lower electronic state in our DFT code, 3 runs (108 atoms): 21 to 56 s each on one H100."]}